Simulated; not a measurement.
{"formula": "GaBO3", "space_group": "R-3c", "property": "lattice thermal conductivity", "of": {"temperature_K": 300}, "method": {"name": "the phonons' Boltzmann equation with three-phonon, four-phonon and isotope scattering, and wave-like tunnelling between branches, on forces from r²SCAN", "program": "The DFT code, phono3py 4.13 and FourPhonon 1.3, with our own scripts for the force constants", "known_error": "In our test of r²SCAN near 300 K on 44 crystals that are bonded in three dimensions, it lay typically 13% above single crystals' measured values and 50% above polycrystals', and one in ten was off by a factor of 2."}, "notes": ["The crystal is taken as perfectly ordered, and any mixing of its elements on one kind of site, as in a solid solution, would usually lower the conductivity, and greatly if their masses differ widely.", "The conductivity is a mean over directions, for the perfect lattice as it is at 0 K, whether or not that survives to this temperature.", "The force constants were fitted to the forces in 96 randomly displaced supercells, with Born charges found by perturbation theory with r²SCAN.", "The strongest bonds set the cubic forces' share, which says little of a loosely held atom.", "The carriers' medians are weighted by the heat that each mode carries, and that of the free path needn't be the product of the other two. These medians follow whichever modes still carry the heat, so more scattering can raise them.", "Branches are counted from the lowest at each wavevector.", "The phonons' mesh has 1,089 wavevectors, and a listed mode's share of the heat is that of all its equivalent wavevectors together. The modes nearest Γ also stand for the longer waves that the mesh misses, so their shares, and those of the lowest frequencies, depend on the mesh.", "Tunnelling between branches is in the conductivity, and is left out of the shares of the heat and of the medians.", "The grains' walls are taken to scatter every phonon. The values by axis within one grain have the bulk crystal's tunnelling.", "Wavevectors q are in the reciprocal axes of the conventional cell.", "The remaining notes are on the crystal's structure and ground state.", "The gap in r²SCAN is typically 20 to 30% too narrow, by our tests."], "values": {"conductivity_W_per_m_K": 17, "conductivity_by_axis_W_per_m_K": {"a": 17, "b": 17, "c": 18}, "isotopically_pure_conductivity_W_per_m_K": 17, "conductivity_in_100_nm_grains_W_per_m_K": 11, "conductivity_by_axis_within_one_100_nm_grain_W_per_m_K": {"a": 12, "b": 12, "c": 10}, "frequency_below_which_heat_is_carried_in_100_nm_grains_cm-1": {"50%": 145, "90%": 332}, "percent_of_heat_by_the_lowest_three_branches_in_100_nm_grains": 68, "lattice_thermal_diffusivity_mm2_per_s": 5.8, "isochoric_heat_capacity_MJ_per_m3_K": 2.93, "heat_carriers": {"median_free_path_nm": 39, "median_speed_km_per_s": 4.4, "median_lifetime_ps": 8.4, "percent_of_heat_capacity_that_carries_half_the_heat": 1.4}, "frequency_below_which_heat_is_carried_cm-1": {"50%": 123, "90%": 285}, "percent_of_heat_by_frequency_cm-1": {"0 to 50": 8, "50 to 100": 33, "100 to 150": 26, "150 to 200": 15, "200 to 250": 5, "250 to 300": 4, "300 to 350": 4, "350 to 400": 3, "over 400": 3}, "percent_of_heat_by_branch": {"1": 25, "2": 23, "3": 30, "4": 4, "5": 4, "6": 1, "7 to 30": 13}, "modes_that_carry_the_most_heat": [{"branch": 3, "at": "q = (0, 0, 1/3)", "equivalent_wavevectors": 2, "frequency_cm-1": 60, "speed_km_per_s": 7.5, "lifetime_ps": 91, "percent_of_heat": 5.5}, {"branch": 3, "at": "q = (1/11, 0, 0)", "equivalent_wavevectors": 6, "frequency_cm-1": 73, "speed_km_per_s": 9.3, "lifetime_ps": 20, "percent_of_heat": 4.6}, {"branch": 2, "at": "q = (1/11, 0, 1/3)", "equivalent_wavevectors": 6, "frequency_cm-1": 53, "speed_km_per_s": 4.7, "lifetime_ps": 58, "percent_of_heat": 3.2}, {"branch": 2, "at": "q = (1/11, 0, 0)", "equivalent_wavevectors": 6, "frequency_cm-1": 41, "speed_km_per_s": 5.3, "lifetime_ps": 41, "percent_of_heat": 3.2}, {"branch": 3, "at": "q = (0, 1/11, 1/3)", "equivalent_wavevectors": 6, "frequency_cm-1": 88, "speed_km_per_s": 8.0, "lifetime_ps": 17, "percent_of_heat": 2.6}, {"branch": 1, "at": "q = (0, 1/11, 1/3)", "equivalent_wavevectors": 6, "frequency_cm-1": 54, "speed_km_per_s": 4.8, "lifetime_ps": 43, "percent_of_heat": 2.4}, {"branch": 3, "at": "q = (1/11, 1/11, 1/3)", "equivalent_wavevectors": 12, "frequency_cm-1": 133, "speed_km_per_s": 8.1, "lifetime_ps": 8.8, "percent_of_heat": 2.2}, {"branch": 1, "at": "q = (1/11, 0, 0)", "equivalent_wavevectors": 6, "frequency_cm-1": 33, "speed_km_per_s": 4.3, "lifetime_ps": 34, "percent_of_heat": 1.7}], "heat_capacity_weighted_anharmonic_linewidth_percent_of_frequency": 1.1, "cubic_forces_at_classical_thermal_displacements_percent_of_harmonic": 12, "four_phonon_percent_of_heat_carrying_phonons_scattering": 3, "tunnelling_percent_of_conductivity": 2}, "structure": {"cell": {"a": 4.572, "c": 14.198}, "sites": [["Ga", "6b", 0, 0, 0], ["B", "6a", 0, 0, 0.25], ["O", "18e", 0.301, 0, 0.25]], "relaxed_in": "r²SCAN", "starting_structure": "a measured one from the Crystallography Open Database"}, "ground_state": {"method": "r²SCAN", "program": "dft", "energy_above_hull_meV_per_atom": 0, "magnetic_order": "none"}, "notes_on_the_results": {"notes": ["The conductivity would be 3% higher without four-phonon scattering, and 1% higher in the relaxation-time approximation.", "Our own correction for the longest sound waves, which phono3py's mesh samples poorly, gives 12% of the conductivity.", "Tunnelling isn't calculated again for the mean values without four-phonon scattering, with one isotope of each element and in grains, but is held at 0.36 W/(m K).", "By the fitted force constants, the lowest optical mode at Γ is 223 cm⁻¹, moving the atoms mostly perpendicular to c, with 87% of its kinetic energy on Ga and 11% on O; and the lowest mode of the waves that double the cell, at q = (0, 0, 3/2), is 145 cm⁻¹, moving the atoms mostly perpendicular to c, with 63% of its kinetic energy on Ga and 30% on O.", "A separate calculation of its harmonic spectrum, by frozen waves, found no imaginary mode at its own wavevectors."]}, "run_times": {"this_property": ["Drawing of randomly displaced supercells: 2 s on 4 vCPUs (AMD EPYC).", "r²SCAN single point, 98 runs: from 8 s (30 atoms, 12 k-points) to 27 s (50 atoms, 12 k-points) on 4 vCPUs (AMD EPYC), summing to 26 min.", "r²SCAN single point, 2 runs (50 atoms, 16 k-points): 8 to 10 s each on 16 vCPUs (AMD EPYC).", "r²SCAN DFPT permittivity and Born charges with their ground state (10 atoms, 100 k-points, further k-points of its own for the field's response): 16 s on 4 vCPUs (AMD EPYC).", "phono3py and FourPhonon, phonon Boltzmann transport with three-phonon scattering and randomly sampled four-phonon processes, after a fit of force constants to given forces (10 atoms, 1,089 three-phonon q-points): 4.3 min on 16 vCPUs (AMD EPYC).", "Together these used 3.0 vCPU-hours."]}}